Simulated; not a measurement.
{"material": "amorphous Al₇₄Hf₂₆ oxide", "family": "amorphous high-κ oxides", "design": {"base": "Al", "second": "Hf", "second_percent": 26, "third": null, "third_percent": 0, "fourth": null, "fourth_percent": 0, "nitrogen": 0}, "nominal_atomic_percent": {"Al": 28.14, "Hf": 9.89, "O": 61.98}, "method": "One cell of this glass, which learned potentials quenched from the melt and DFT then relaxed. One cell's values scatter about the glass's. Springs kept the hot anions from pairing. So fast a quench leaves more disorder than a real glass has, and the composition may really crystallise or unmix. VASP then calculated the cells in r²SCAN+rVV10 at one k-point, without spin. A cell counts as relaxed if no force is over 0.15 eV/Å. A learned potential proposes how the ions follow a strain or a field, and directions in which it slides are pinned. That can leave one cell's modulus a fifth too high. The moduli are Voigt's averages, an upper bound. Neighbours are counted within 1.32 times the cation's usual distance to its three nearest anions, and their means are over the cations. The mean bond length averages each kind of bond's median. The formation energy is from the elements' crystals and molecules, whose runs had their own cutoff and k-meshes, with no correction. The electrons' responses are plain r²SCAN's. The spectrum is of independent electrons on a finer mesh, with the empty bands raised by HSE06's shift. Tauc's line is fitted where α is 30,000 to 200,000 per cm, and no gap is given where it ends well below the cells' lowest transitions. The index is at 633 nm, from ε∞ in a finite field, with that spectrum's dispersion.", "check_against_measurements": {"summary": "Against measurements on dense films and bulk glasses of oxides and oxynitrides, this method's mean error, and its root-mean-square error in a change, were: density 1% low and 5% (45 cases); Young's modulus 18% low and 21% (29 cases); index 1% high and 3% (34 cases); dielectric constant κ 3% low and 37% (76 cases); Tauc gap 13% low and 23% (31 cases, and 1 with no value). Over amorphous materials of all sorts, they were 1% high and 2% for 50 bond lengths, and 1% high and 13% for 53 coordination numbers. No formation energy or thermal conductivity was compared.", "properties": {"density": {"bar": "met", "least_change_taken_as_resolved": "12%"}, "Young's modulus": {"bar": "missed, with an error in a change of 21% (23% among films), against a bar of 11% and 64% for predicting no change", "least_change_taken_as_resolved": "26%"}, "refractive index": {"bar": "missed, with an error in a change of 4.1% among films, against a bar of 3.5% and 19% for predicting no change", "least_change_taken_as_resolved": "7%"}, "dielectric constant κ": {"bar": "missed, with an error in a change of 37% (45% among films), against a bar of 15% and 90% for predicting no change", "least_change_taken_as_resolved": "57%"}, "Tauc gap": {"bar": "missed, with an error in a change of 23%, against a bar of 9% and 39% for predicting no change", "least_change_taken_as_resolved": "26%"}, "mean bond length": {"bar": "missed, with an error in a change of 2.7% among films, against a bar of 2% and 22% for predicting no change", "least_change_taken_as_resolved": "4%"}, "mean coordination number": {"bar": "missed, with an error in a change of 13% (15% among films), against a bar of 10% and 69% for predicting no change", "least_change_taken_as_resolved": "17%"}}}, "atoms_in_the_cell": {"Al": 28, "Hf": 10, "O": 62}, "density_g_per_cm3": 5.228, "youngs_modulus_gpa": 168.336, "mean_coordination": 4.974, "mean_bond_length_angstrom": 1.898, "formation_energy_ev_per_atom": -3.358, "static_dielectric_constant": 11.628, "refractive_index": 1.813, "tauc_gap_ev": 5.868, "bulk_modulus_gpa": 137.558, "shear_modulus_gpa": 64.942, "electronic_dielectric_constant": 3.222, "hse06_gap_between_levels_at_gamma_ev": 5.593, "failures": [], "structure_from_the_learned_potential": {"cubic_cell_side_angstrom": 10.404, "positions_angstrom": {"Al": [[3.46, 0.405, 3.178], [8.072, 9.85, 7.213], [5.106, 8.8, 6.537], [6.825, 5.248, 5.957], [5.079, 7.914, 3.684], [2.819, 4.481, 2.823], [2.462, 6.826, 8.645], [10.336, 1.746, 8.323], [5.644, 6.542, 8.723], [2.07, 9.84, 7.442], [7.569, 3.362, 2.74], [0.381, 3.744, 3.53], [0.568, 9.883, 2.205], [4.885, 3.767, 4.116], [10.361, 2.13, 0.583], [2.422, 9.094, 4.824], [10.276, 8.345, 9.705], [6.26, 9.058, 9.626], [1.115, 6.981, 3.731], [4.988, 3.153, 7.178], [0.909, 4.893, 7.396], [6.847, 7.688, 1.458], [2.74, 1.891, 8.951], [9.036, 0.909, 3.322], [9.118, 2.601, 6.089], [8.424, 5.017, 7.966], [4.091, 6.424, 0.858], [1.977, 4.269, 0.055]], "Hf": [[6.216, 1.29, 5.009], [7.257, 1.933, 8.834], [8.33, 7.819, 4.016], [10.23, 7.768, 6.657], [2.175, 2.292, 5.607], [9.037, 5.252, 0.852], [2.79, 9.476, 0.106], [6.293, 0.295, 1.584], [3.42, 5.979, 5.93], [5.264, 3.617, 0.426]], "O": [[8.283, 1.45, 4.854], [4.963, 5.449, 10.108], [1.347, 8.587, 3.085], [9.951, 6.765, 10.363], [8.385, 4.437, 9.572], [3.854, 5.189, 4.052], [2.085, 4.337, 6.094], [6.185, 1.727, 0.193], [5.033, 7.416, 5.406], [1.733, 5.175, 9.007], [3.376, 2.543, 7.464], [2.286, 0.543, 4.491], [1.673, 6.592, 7.008], [5.135, 7.041, 2.105], [6.351, 9.952, 5.987], [3.16, 7.497, 10.249], [1.299, 1.089, 7.232], [4.887, 9.663, 0.388], [7.413, 9.326, 0.725], [8.053, 3.998, 6.493], [4.469, 3.555, 2.335], [6.582, 3.37, 4.173], [6.611, 8.732, 3.118], [9.804, 5.918, 7.448], [1.068, 9.168, 6.067], [0.379, 3.867, 0.762], [9.203, 3.97, 2.773], [4.021, 6.352, 7.87], [10.078, 7.025, 4.717], [5.177, 4.57, 6.086], [7.026, 4.247, 1.354], [10.313, 3.346, 7.545], [2.036, 3.03, 3.465], [5.552, 8.328, 8.153], [0.612, 9.407, 0.492], [0.093, 2.752, 4.982], [9.316, 8.86, 8.281], [8.249, 6.816, 2.098], [3.071, 0.154, 8.892], [2.795, 5.292, 1.253], [6.291, 1.992, 6.869], [7.688, 1.584, 2.39], [1.498, 8.475, 8.679], [10.376, 1.28, 2.146], [8.558, 8.725, 5.898], [3.876, 9.163, 3.683], [5.771, 3.38, 8.78], [6.936, 5.951, 7.629], [3.471, 9.416, 6.431], [3.275, 3.04, 10.212], [1.121, 1.792, 9.683], [8.875, 1.196, 7.321], [7.03, 10.358, 8.635], [4.289, 2.376, 5.099], [6.519, 7.332, 10.134], [9.366, 9.618, 3.168], [5.169, 0.893, 3.172], [7.324, 6.281, 4.684], [2.504, 7.267, 4.735], [1.147, 5.331, 3.194], [2.504, 0.213, 1.721], [9.089, 1.803, 9.789]]}}, "structure_relaxed_by_dft": {"cubic_cell_side_angstrom": 10.391, "positions_angstrom": {"Al": [[3.449, 0.406, 3.163], [8.056, 9.847, 7.199], [5.105, 8.791, 6.528], [6.81, 5.231, 5.942], [5.076, 7.904, 3.678], [2.823, 4.474, 2.817], [2.457, 6.814, 8.639], [10.324, 1.724, 8.312], [5.635, 6.541, 8.712], [2.068, 9.823, 7.43], [7.561, 3.367, 2.747], [0.388, 3.739, 3.527], [0.572, 9.881, 2.198], [4.877, 3.769, 4.12], [10.35, 2.12, 0.579], [2.416, 9.079, 4.814], [10.25, 8.336, 9.694], [6.257, 9.058, 9.609], [1.115, 6.972, 3.712], [4.97, 3.143, 7.167], [0.906, 4.878, 7.383], [6.85, 7.681, 1.452], [2.745, 1.887, 8.953], [9.035, 0.921, 3.337], [9.113, 2.601, 6.09], [8.402, 5.017, 7.962], [4.1, 6.41, 0.859], [1.976, 4.265, 0.056]], "Hf": [[6.203, 1.296, 5.001], [7.25, 1.948, 8.816], [8.324, 7.815, 4.007], [10.209, 7.75, 6.642], [2.166, 2.284, 5.604], [9.021, 5.233, 0.853], [2.784, 9.459, 0.097], [6.297, 0.288, 1.591], [3.415, 5.976, 5.925], [5.263, 3.609, 0.43]], "O": [[8.271, 1.457, 4.86], [4.964, 5.44, 10.086], [1.343, 8.578, 3.074], [9.932, 6.745, 10.33], [8.373, 4.401, 9.555], [3.851, 5.192, 4.048], [2.07, 4.333, 6.073], [6.192, 1.734, 0.199], [5.027, 7.41, 5.399], [1.736, 5.163, 8.992], [3.354, 2.545, 7.461], [2.281, 0.539, 4.483], [1.667, 6.592, 7.002], [5.145, 7.028, 2.105], [6.343, 9.943, 5.976], [3.161, 7.483, 10.242], [1.285, 1.068, 7.211], [4.881, 9.663, 0.386], [7.416, 9.314, 0.718], [8.034, 3.986, 6.5], [4.465, 3.55, 2.339], [6.575, 3.383, 4.181], [6.605, 8.74, 3.107], [9.787, 5.899, 7.43], [1.061, 9.151, 6.056], [0.383, 3.857, 0.758], [9.198, 3.967, 2.771], [4.016, 6.357, 7.864], [10.066, 7.015, 4.702], [5.16, 4.563, 6.083], [7.021, 4.252, 1.357], [10.308, 3.327, 7.527], [2.041, 3.025, 3.464], [5.547, 8.322, 8.143], [0.601, 9.397, 0.487], [0.092, 2.74, 4.968], [9.304, 8.85, 8.262], [8.252, 6.804, 2.092], [3.076, 0.153, 8.874], [2.799, 5.285, 1.249], [6.274, 1.985, 6.863], [7.677, 1.588, 2.407], [1.506, 8.473, 8.681], [10.366, 1.28, 2.145], [8.532, 8.713, 5.887], [3.87, 9.15, 3.67], [5.746, 3.373, 8.77], [6.919, 5.943, 7.615], [3.467, 9.398, 6.42], [3.271, 3.031, 10.216], [1.124, 1.781, 9.667], [8.858, 1.194, 7.31], [7.019, 10.352, 8.62], [4.285, 2.378, 5.108], [6.511, 7.326, 10.123], [9.356, 9.613, 3.174], [5.155, 0.896, 3.169], [7.314, 6.276, 4.681], [2.491, 7.258, 4.729], [1.147, 5.322, 3.179], [2.485, 0.215, 1.712], [9.084, 1.784, 9.776]]}}, "run_times": ["melt and quench on the learned potential PET-MAD-S 1.6 (with VASP's single points, to correct its pressure), 6 runs (97 to 100 atoms): 5,153 to 7,030 s each on 4 vCPUs (AMD EPYC).", "r²SCAN+rVV10 relaxation in VASP, 6 runs (97 to 100 atoms): 212 to 394 s each on 16 vCPUs (AMD EPYC, Intel Xeon).", "r²SCAN response to a field in VASP, 4 runs (100 atoms): 633 to 952 s each on 16 vCPUs (AMD EPYC, Intel Xeon).", "r²SCAN+rVV10 force constants in VASP, 4 runs (100 atoms): 414 to 661 s each on 16 vCPUs (AMD EPYC, Intel Xeon).", "r²SCAN+rVV10 elastic constants in VASP, 6 runs (97 to 100 atoms): 595 to 1,311 s each on 16 vCPUs (AMD EPYC).", "HSE06 levels in VASP, 4 runs (100 atoms): 147 to 267 s each on 16 vCPUs (AMD EPYC, Intel Xeon).", "r²SCAN optical spectrum in VASP, 4 runs (100 atoms): 359 to 614 s each on 16 vCPUs (AMD EPYC, Intel Xeon)."]}